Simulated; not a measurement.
{"formula": "CaMgSi2O6", "space_group": "C2/c", "property": "the elastic constants, and the bulk, shear and Young's moduli", "method": {"name": "small strains, starting from the crystal as relaxed in rVV10", "program": "VASP 6.6.1", "run_in": "rVV10", "as_run": ["VASP strained the relaxed crystal, in rVV10."], "in_general": "The cell is strained slightly along each independent direction, its atoms are relaxed, and the elastic constants are read from the stresses, in the ground state's own method and magnetic order. The moduli are Hill's means for a dense polycrystal at 0 K. They say how a perfect crystal gives at first, and nothing of when it yields or breaks. Our DFT code, VASP or ABINIT gives the forces and stresses, and our own scripts fit the constants to them. Outside our DFT code they also relax the atoms, and they correct VASP's stress for its cutoff."}, "notes": ["VASP strained the relaxed crystal, in rVV10."], "structure": {"cell": {"a": 9.843, "b": 8.959, "c": 5.304, "beta": 105.75}, "sites": [["Ca", "4e", 0, 0.1978, 0.25], ["Mg", "4e", 0, 0.5916, 0.25], ["Si", "8f", 0.2138, 0.0943, 0.7701], ["O", "8f", 0.1153, 0.4115, 0.1421], ["O", "8f", 0.1378, 0.2511, 0.6766], ["O", "8f", 0.1484, 0.0199, 0.0061]], "relaxed_in": "rVV10", "starting_structure": "a measured one from the Crystallography Open Database"}, "values": {"bulk_modulus_in_GPa": 111, "shear_modulus_in_GPa": 68, "Young's_modulus_in_GPa": 170}, "notes_on_the_results": {"notes": ["Elastic constants in GPa (atoms relaxed under strains of about 1%, x along a and y in the plane of a and b): C₁₁ = 207, C₁₂ = 73.9, C₁₃ = 58.3, C₂₂ = 173, C₂₃ = 63.2, C₃₃ = 259, C₄₄ = 77.6, C₅₅ = 53.3, C₆₆ = 72.7, C₁₅ = 19.0, C₂₅ = 9.4, C₃₅ = 21.2, C₄₆ = 4.6.", "A polycrystal, by Hill's mean: bulk modulus 111 GPa, shear modulus 68.3 GPa, Young's modulus 170 GPa, Poisson's ratio 0.25."]}, "run_times": {"this_calculation": ["The learned potential PET-OMat, finite-difference Hessian to precondition DFT's relaxation, 9 runs (20 atoms): 12 to 15 s each on 4 vCPUs (AMD EPYC), summing to 2.0 min.", "VASP, rVV10 relaxation in a fixed cell for the elastic constants, 9 runs (20 atoms, 90 k-points): from 2.7 min to 8.1 min (both of those: 3 steps) on 32 vCPUs, summing to 42 min.", "Together these used 23 vCPU-hours."]}}